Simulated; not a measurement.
{"formula": "Sr2NiMoO6", "space_group": "Fm-3m", "property": "lattice thermal conductivity", "of": {"temperature_K": 300}, "method": {"name": "harmonic phonons by finite displacements in r²SCAN+U", "program": "Our DFT code for the forces and phonopy 4.13 for the interpolation, with our own scripts for the force constants and sums", "known_error": "In our tests of r²SCAN, 11 of 136 crystals with a measured structure had an imaginary mode, and in 7 crystals whose lowest mode was at 20i to 73i cm⁻¹, VASP's lay within 9 cm⁻¹ of it."}, "notes": ["Its magnetic state has less symmetry than its space group, as has any distortion that comes with it, which can split modes, and where it makes two kinds of one named point, the softer is listed.", "The remaining notes are on the crystal's structure and ground state.", "A measured crystal that otherwise matches it is reported with a distortion to a lower symmetry, which the calculated one lacks.", "A real form can lie above another if it is made at high pressure or temperature. DFT can also misrank two forms, as r²SCAN puts rutile above anatase, and hcp Co above bcc.", "In our tests on oxides of divalent Mn or Ni, the gap in r²SCAN with a U was mostly too narrow, by up to 1.8 eV.", "r²SCAN+U can choose the wrong magnetic order, or give one to a crystal that really has none."], "caution": "Some of these results are doubtful; see the notes after them.", "values": {"conductivity_W_per_m_K": null}, "structure": {"cell": {"a": 7.878}, "sites": [["Sr", "8c", 0.25, 0.25, 0.25], ["Ni", "4a", 0, 0, 0], ["Mo", "4b", 0.5, 0.5, 0.5], ["O", "24e", 0.2579, 0, 0]], "relaxed_in": "r²SCAN+U (U = 2.4 eV on Ni and 2.7 eV on Mo)", "starting_structure": "a calculated one from the Materials Project"}, "ground_state": {"method": "r²SCAN+U", "program": "our DFT code", "energy_above_hull_meV_per_atom": 6, "magnetic_order": "antiferromagnetic"}, "notes_on_the_results": {"notes": ["No conductivity was calculated, since the Boltzmann equation needs every phonon to be real.", "There are imaginary modes at 2 of the 4 wavevectors that were calculated. The lowest calculated mode is 115i cm⁻¹ at Γ. It has 100% of its kinetic energy on O. O moves furthest. So the crystal would distort at 0 K, unless zero-point motion prevents it. Heat can make such a structure stable, which harmonic phonons can't show.", "The remaining notes are on the crystal's structure and ground state.", "The crystal lies 6 meV per atom above another structure of this formula, a measured one (COD 4031530) in space group I4/m."]}, "run_times": {"this_property": ["Our DFT code, r²SCAN+U single point (20 atoms, 64 k-points, spin-polarised): 22 s on 4 vCPUs (AMD EPYC).", "Our DFT code, r²SCAN+U single point, 34 runs (spin-polarised): from 20 s (20 atoms, 64 k-points) to 2.1 min (40 atoms, 32 k-points) on 16 vCPUs, summing to 25 min.", "Our DFT code, PBEsol+U single point, 2 runs (20 atoms, spin-polarised): 11 s (32 k-points) and 20 s (196 k-points) on 4 vCPUs (AMD EPYC).", "Our DFT code, PBEsol+U relaxation (20 atoms, 32 k-points, spin-polarised, 5 steps): 20 s on 4 vCPUs (AMD EPYC).", "Our DFT code, PBEsol+U single point with band energies, 2 runs (20 atoms, 196 k-points, spin-polarised): 13 s (bands at 8 k-points) and 17 s (bands at 36 k-points) on 16 vCPUs (AMD EPYC).", "Our DFT code, PBEsol+U DFPT permittivity and Born charges with their ground state (20 atoms, 64 k-points, 128-point k-mesh for the field's response in a reduced basis, spin-polarised): 2.5 min on 16 vCPUs (AMD EPYC).", "phonopy, phonon spectrum and thermal properties from given force constants (10 atoms): 4 s on 4 vCPUs (AMD EPYC).", "phonopy, phonon density of states from given force constants (10 atoms): 3 s on 4 vCPUs (AMD EPYC).", "Together these used 7.4 vCPU-hours."]}}